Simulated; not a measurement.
{"formula": "ScAl", "space_group": "Pm-3m", "property": "relaxed structure and ground state", "method": {"name": "r²SCANh", "program": "dft", "in_general": "The crystal is relaxed with density functional theory in a plane-wave PAW code, using r²SCANh, a hybrid of r²SCAN with a tenth of exact exchange, with spin. DFT starts from a learned potential's guess (PET-MAD or PET-OMat) where that lies near the starting structure, and from the starting structure too where the guess goes far. A few collinear magnetic orders are tried wherever a moment survives, and the relaxation keeps the starting symmetry unless such an order lowers it. All this is at 0 K, for perfectly ordered crystals, without zero-point energy, spin–orbit coupling, a Hubbard U or long-range dispersion forces. Here r²SCAN relaxes each crystal first and searches its magnetic orders. r²SCANh then relaxes it again on a coarser k-mesh, and its energy is corrected to the usual mesh by the change that r²SCAN shows between the two. That leaves an error of about 2 meV per atom in an insulator, and up to 20 in a metal. Where both functionals give a crystal no moments and a gap of over 0.15 eV, and r²SCAN shows that the coarser mesh displaces its structure, that is corrected in the same way."}, "notes": ["r²SCANh began from r²SCAN's result, and ran on a coarser k-mesh. Its energy is corrected to the usual mesh by the change that r²SCAN shows between the two, which in a metal leaves it uncertain by 5 to 20 meV per atom."], "structure": {"cell": {"a": 3.365}, "sites": [["Sc", "1a", 0, 0, 0], ["Al", "1b", 0.5, 0.5, 0.5]], "relaxed_in": "r²SCANh", "starting_structure": "a calculated one from the Materials Project", "before_relaxation": {"space_group": "Pm-3m", "cell": {"a": 3.37}, "sites": [["Sc", "1a", 0, 0, 0], ["Al", "1b", 0.5, 0.5, 0.5]]}}, "values": {"volume_Å3_per_atom": 19.05, "density_g_per_cm3": 3.14, "formation_energy_eV_per_atom": -0.478, "band_gap_eV": 0.0, "magnetic_order": "none"}, "notes_on_the_results": {"notes": ["Relaxed ScAl: space group Pm-3m, 2 atoms in the primitive cell, 19.05 Å³ per atom, 3.14 g/cm³", "Neighbours: Sc has 8 Al at 2.91 Å and 6 Sc at 3.36 Å. Al has 8 Sc at 2.91 Å [cube]. The shortest Al–Al distance is 3.36 Å.", "Formation energy: −0.478 eV per atom, from hcp Sc (space group P6_3/mmc, ferromagnetic in the lowest state that our search found in r²SCANh, unlike the real metal; the moments lower it by about 75 meV per atom) and fcc Al (space group Fm-3m).", "Magnetism: no moments. No lower state with moments came from a search in r²SCAN.", "r²SCAN had relaxed the crystal to 19.14 Å³ per atom.", "Band gap (r²SCANh): none, so it is a metal."]}, "run_times": {"this_calculation": ["r²SCAN single point, 12 runs: from 2 s (2 atoms, 256 k-points, spin-polarised) to 6 s (4 atoms, 686 k-points, spin-polarised, light settings) on 4 vCPUs, summing to 52 s.", "r²SCAN relaxation, 3 runs (2 atoms, 4 steps): from 5 s to 9 s (both of those: 2,916 k-points, spin-polarised) on 4 vCPUs (Intel Xeon 6975P-C), summing to 21 s.", "r²SCANh relaxation (2 atoms, 1,024 k-points, 4 steps): 1.7 min on 16 vCPUs (Intel Xeon).", "Together these used 32 vCPU-minutes."]}}